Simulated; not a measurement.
{"formula": "NiCr2S4", "space_group": "C2/m", "property": "electronic permittivity and Born charges", "method": {"name": "HSE06 perturbation theory, with the ions held, on the structure from r²SCAN, in its magnetic order", "program": "dft", "known_error": "In our tests of HSE06 on 15 magnetic insulators, beside four in which it gave no value or didn't finish, the electronic permittivity was typically 6% from the measured one, and no crystal's mean error was much over 10%, except in two compounds of Eu, whose values were 20 and 51% too high."}, "notes": ["The structure's stability wasn't tested in HSE06.", "The remaining notes are on the crystal's structure and ground state.", "A real form can lie above another if it is made at high pressure or temperature. DFT can also misrank two forms, as r²SCAN puts rutile above anatase, and hcp Co above bcc.", "A non-collinear magnetic order, of which none was calculated, may be lower.", "r²SCAN's large moments can open a gap in a chalcogenide or pnictide of Fe, Co or Ni that is really a metal, as FeSe is, though a real gap may also be over twice as wide.", "r²SCAN can choose the wrong magnetic order, or give one to a crystal that really has none."], "caution": "Some of these results are doubtful; see the notes after them.", "values": {"electronic_permittivity": null, "refractive_index": null, "principal_refractive_indices": null, "birefringence": null, "reflectance_below_the_gap": null, "electronic_polarisability_Å3_per_formula_unit": null, "electronic_permittivity_tensor": null, "born_charges_e": null}, "structure": {"cell": {"a": 12.468, "b": 3.445, "c": 5.898, "beta": 116.99}, "sites": [["Ni", "2a", 0, 0, 0], ["Cr", "4i", 0.262, 0, 0.2817], ["S", "4i", 0.1208, 0, 0.4475], ["S", "4i", 0.3656, 0, 0.0214]], "relaxed_in": "r²SCAN", "starting_structure": "a measured one from the Crystallography Open Database"}, "ground_state": {"method": "r²SCAN", "program": "dft", "energy_above_hull_meV_per_atom": 10, "magnetic_order": "antiferromagnetic", "kind_of_order_is_decided_in_this_method": false}, "notes_on_the_results": {"notes": ["The numbers that follow are only as calculated, and are too unsure to count as results. The response to a field didn't converge with the k-points of our usual mesh, and a run on a finer one gave no result.", "Electronic permittivity ε∞, with the ions held: 10.45 along b, and from 8.87 to 9.45 in the plane of a and c, with a mean of 9.59. Well below the gap and above the vibrations, the mean gives a refractive index of 3.097, and the birefringence is 0.254.", "Born charges in e, as means over directions: Ni +2.13 (principal values +1.13, +2.25 and +3.00), Cr +2.43 (principal values +1.41, +2.79 and +3.08), S1 −1.36 (principal values −1.90, −1.36 and −0.81), S2 −2.13 (principal values −2.84, −2.01 and −1.54).", "Where the gap without exact exchange is narrow or closed, as it is here, HSE06's electronic permittivity can be far off.", "The remaining notes are on the crystal's structure and ground state.", "The crystal lies 10 meV per atom above another structure of this formula, one from our own calculations in space group I4_1md.", "The magnetic order is undecided, since the lowest states are too close to rank with confidence."]}, "run_times": {"this_property": ["HSE06 single point (14 atoms, 40 k-points, spin-polarised): 6.8 min on 16 vCPUs (AMD EPYC).", "HSE06 DFPT permittivity and Born charges with their ground state (14 atoms, 40 k-points, spin-polarised): 33 min on 32 vCPUs (AMD EPYC).", "PBEsol+U single point (14 atoms, 48 k-points, spin-polarised): 16 s on 4 vCPUs (AMD EPYC).", "PBEsol+U single point (14 atoms, 225 k-points, spin-polarised): 21 s on 16 vCPUs (AMD EPYC).", "PBEsol+U single point with band energies, 3 runs (14 atoms, 225 k-points, spin-polarised): from 24 s (bands at 30 k-points) to 32 s (bands at 168 k-points) on 16 vCPUs (AMD EPYC), summing to 83 s.", "HSE06 DFPT permittivity and Born charges with their ground state, unfinished (14 atoms, 150 k-points, spin-polarised): 10 h on 32 vCPUs (AMD EPYC).", "Together these used 340 vCPU-hours."]}}